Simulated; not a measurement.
{"formula": "CaGdNi2P2", "space_group": "P6_3/mmc", "property": "Mössbauer parameters", "of": {"nucleus": "155Gd"}, "method": {"name": "r²SCAN", "program": "dft", "known_error": "In our tests its isomer shifts missed 17 measured ones by 0.02 mm/s on average, of a range of 0.7."}, "notes": ["The parameters are for atoms at rest. Velocities are for the γ ray of 86.5 keV. The coupling is eQVzz, for the ground level's tabulated quadrupole moment Q of +1270 mb (Stone, IAEA, INDC(NDS)-0833, 2021).", "The isomer shift is against a source in SmPd₃, from the density at the nucleus by a straight line that is fitted to the measured shifts of 17 sites. Thirteen of those sites are in closely related silicides, and none is in an oxide. In our tests on three metals, Vzz was 0.4 to 1.6 times the measured one.", "Spin–orbit coupling is left out, which can move the gradients at and beside Gd. In our tests it moved some heavy elements' by next to nothing, and Bi's in Bi₂Se₃ by over half.", "The gradients are those of the magnetic state, whose order, uneven filling of the orbitals or slight distortion can give a site a gradient or an asymmetry that the structure's symmetry forbids.", "The remaining notes are on the crystal's structure and ground state.", "r²SCAN can choose the wrong magnetic order in a metal."], "caution": "The crystal's structure or ground state is in some doubt; see the notes after the results.", "structure": {"cell": {"a": 3.869, "c": 16.201}, "sites": [["Ca", "2a", 0, 0, 0], ["Gd", "2b", 0, 0, 0.25], ["Ni", "4f", "1/3", "2/3", 0.1299], ["P", "4f", "1/3", "2/3", 0.6264]], "relaxed_in": "r²SCAN", "starting_structure": "a calculated one, made by putting other elements into a structure from the Materials Project or the Crystallography Open Database and relaxing it with the learned potential PET-OMat"}, "values": {"sites": {"Gd": {"isomer_shift_mm_per_s": 0.49, "quadrupole_coupling_mm_per_s": -2.39, "Vzz_1e21_V_per_m2": -5.43, "asymmetry": 0, "Vzz_axis": "along c"}}}, "ground_state": {"method": "r²SCAN", "program": "dft", "energy_above_hull_meV_per_atom": 0, "magnetic_order": "ferromagnetic", "kind_of_order_is_decided_in_this_method": false}, "notes_on_the_results": {"notes": ["No hyperfine field is given, since in our tests at Eu and Gd its contact part was 3 to 8 times the whole measured field.", "The remaining notes are on the crystal's structure and ground state.", "The magnetic order is undecided, since the lowest states are too close to rank with confidence."]}, "run_times": {"this_property": ["r²SCAN single point with electric field gradients, 2 runs (12 atoms, spin-polarised): 18 s (507 k-points) and 24 s (1,156 k-points) on 16 vCPUs (AMD EPYC)."]}}